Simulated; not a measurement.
{"material": "amorphous Si₄₄Al₃₃Ca₂₃ oxynitride with 50% N", "nominal_atomic_percent": {"Al": 14.45, "Ca": 10.07, "N": 28.11, "O": 28.11, "Si": 19.26}, "how_its_cells_were_made": "The learned potential PET-MAD-S 1.6 cooled 6 melts of about 102 atoms (starting temperature 3500 to 4100 K) at 77 to 90 K/ps, with its pressure corrected to DFT's, to 45% of their starting temperature, and then to 300 K in a few ps. VASP, in r²SCAN+rVV10 without spin, then relaxed each glass's atoms and volume at 0 K. Springs kept the hot anions from pairing. So fast a quench leaves more disorder than a real glass has, and the composition may really crystallise or unmix.", "cell": "Number 3 of 6. One cell's values scatter about the glass's.", "atoms_in_the_cell": {"Al": 15, "Ca": 10, "N": 29, "O": 29, "Si": 20}, "structure": {"method": "A learned potential's quench, last relaxed in r²SCAN+rVV10 by our DFT code.", "cubic_cell_side_angstrom": 10.739, "positions_angstrom": {"Al": [[5.34, 3.35, 0.79], [5.38, 3.92, 5.84], [2.95, 8.39, 8.49], [9.31, 8.6, 5.26], [8.86, 6.5, 10.14], [2.19, 7.19, 2.25], [8.79, 0.14, 6.6], [3.82, 10.11, 6.41], [6.83, 8.18, 4.06], [6.11, 6.24, 1.13], [0.63, 9.94, 8.27], [8.47, 3.93, 1.09], [0.15, 2.85, 2.54], [2.81, 4.3, 2.58], [5.42, 3.96, 8.38]], "Ca": [[1.0, 5.77, 7.97], [9.6, 6.35, 3.04], [3.33, 5.74, 10.43], [1.86, 2.54, 10.59], [7.75, 8.84, 1.0], [4.24, 6.53, 6.58], [8.64, 2.8, 4.87], [0.58, 0.5, 4.58], [4.71, 0.24, 9.39], [8.13, 5.92, 6.53]], "N": [[7.33, 8.11, 5.85], [4.06, 3.68, 7.1], [8.37, 0.29, 9.7], [6.26, 1.8, 0.32], [2.2, 9.76, 7.28], [2.04, 7.26, 6.08], [8.52, 8.48, 3.3], [9.48, 8.32, 10.2], [8.93, 10.59, 4.87], [1.09, 7.01, 0.76], [5.52, 9.93, 0.73], [9.26, 5.66, 8.61], [8.71, 2.87, 9.82], [1.06, 4.3, 1.93], [9.54, 5.39, 0.76], [6.24, 2.19, 8.41], [3.72, 2.97, 1.52], [4.83, 8.88, 7.29], [7.57, 0.22, 2.33], [6.6, 4.47, 1.73], [0.96, 9.84, 0.4], [1.52, 1.33, 2.3], [2.94, 9.77, 4.78], [9.66, 9.58, 7.6], [0.35, 1.02, 8.86], [2.84, 3.03, 4.0], [1.74, 2.15, 6.49], [1.16, 4.83, 5.59], [6.94, 10.73, 6.92]], "O": [[7.31, 6.84, 0.12], [10.19, 10.53, 2.61], [3.52, 9.12, 10.02], [10.46, 1.51, 0.63], [4.39, 1.03, 6.78], [8.44, 3.68, 7.01], [3.33, 8.79, 2.12], [4.14, 0.56, 2.9], [1.09, 6.92, 3.56], [7.26, 8.7, 8.59], [3.21, 6.66, 8.51], [1.32, 4.74, 10.09], [6.4, 6.72, 2.92], [9.14, 3.03, 2.41], [6.32, 2.42, 5.62], [0.04, 3.52, 8.13], [4.79, 7.25, 0.58], [5.39, 9.12, 3.78], [7.96, 4.99, 4.19], [6.07, 5.08, 7.1], [5.16, 4.38, 10.07], [10.03, 6.84, 5.37], [0.33, 9.17, 5.22], [5.32, 4.79, 4.34], [9.87, 1.54, 6.56], [0.18, 2.7, 4.33], [3.16, 1.83, 8.91], [1.11, 8.3, 9.04], [3.37, 5.9, 2.24]], "Si": [[0.47, 8.37, 10.6], [0.34, 2.05, 7.5], [8.72, 9.34, 8.98], [6.53, 9.03, 7.09], [9.19, 4.01, 8.38], [3.24, 2.26, 7.36], [1.55, 3.31, 5.11], [8.7, 10.22, 3.29], [4.32, 8.79, 0.65], [1.8, 8.87, 5.79], [3.95, 9.74, 3.44], [9.75, 1.34, 9.9], [3.1, 1.87, 2.72], [0.51, 0.24, 1.46], [6.3, 0.48, 1.4], [0.51, 5.31, 0.67], [6.11, 1.42, 6.89], [6.58, 5.11, 3.38], [0.93, 6.41, 5.13], [7.32, 1.76, 9.67]]}}, "density": {"method": "The volume that VASP's r²SCAN+rVV10 gave after the learned potential's quench.", "known_error": "It was 4% from the measured density (root mean square) in 45 oxide glasses and dense films.", "g_per_cm3": 3.0}, "thermal_conductivity": {"method": "Calculated by the harmonic theory of Allen and Feldman, in r²SCAN+rVV10 without spin, by our plane-wave PAW DFT code. That relaxed the cell's atoms again at its volume, to 0.003 eV/Å, and found its force constants by perturbation theory, at 500 eV and Γ. They were interpolated to 4×4×4 wavevectors, with the long-ranged forces of the Born charges. A mode's diffusivity sums its couplings to the others by the heat flux, and we gave that sum's delta function a Gaussian's standard deviation of 1.4 meV, which is four spacings of the lower half of the modes. The modes have Bose–Einstein statistics, and the structure is frozen at every temperature. Anharmonicity, the long free paths of sound waves, any electrons' heat and a film's interfaces are left out.", "known_error": "It usually reads low, and it failed its check on films. For about 55 bulk oxide glasses at room temperature, it gave a median 0.8 of the measured value, and 0.65 to 1.1 for eight in ten. About a quarter of those were measured as diffusivities, which we multiplied by our own heat capacities. For 19 oxide and nitride films the median was 0.8 too, but that range was 0.5 to 1.6, and it predicted the changes between one laboratory's films no better than assuming none. In–Zn and In–Ga–Zn oxides read 0.45 to 0.75, and no oxide of Hf or Zr could be checked. Other temperatures are nearly unchecked, and the cold values can be much lower still, as Si₃N₄'s was at 100 K.", "at_300_k_w_per_m_k": 1.1, "along_x_y_and_z_at_300_k_w_per_m_k": [1.09, 1.15, 1.05], "by_temperature_w_per_m_k": {"100 K": 0.463, "150 K": 0.704, "200 K": 0.879, "250 K": 1.01, "300 K": 1.1, "400 K": 1.22, "500 K": 1.29, "600 K": 1.33}}, "dielectric_response": {"method": "Perturbation theory in r²SCAN+rVV10 by our DFT code, on a shifted 2×2×2 mesh, with the ions' part from the harmonic modes at Γ. One soft mode can dominate that part in a cell.", "known_error": "These weren't themselves checked against measurements. In 356 oxide cells both constants were a median 2% above those of a method in VASP, whose static constant erred by about 25% against measured oxides. That one was 1.6 to 1.8 times too high for five of nine films with much La or Zr, and only 0.4 to 0.6 of the four highest measured constants, those of Nb₂O₅, SrTa₂O₆, LaLuO₃ and a bismuth borate.", "electronic_dielectric_constant": 3.48, "static_dielectric_constant": 10.2, "mean_born_charges_e": {"Al": 2.71, "Ca": 2.41, "N": -2.35, "O": -2.02, "Si": 3.1}}, "run_times": ["r²SCAN+rVV10 relaxation, perturbation theory with a field and Allen–Feldman sums in our DFT code (103 atoms): 364 s on 16 vCPUs (AMD EPYC)."]}